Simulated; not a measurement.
{"formula": "Ag2GaAlS4", "space_group": "I-4", "property": "point defect", "of": {"defect": "Ag vacancy", "site": ["Ag", "2c", 0, 0.5, 0.25]}, "method": {"name": "HSE06 supercell at one k-point, with the atoms held where r²SCAN left them after a search in PBEsol, and corrected for its size", "program": "VASP 6.6.1, with our DFT code for the band gap and the permittivities, and pydefect 0.10.1 for the correction", "known_error": "This sort of defect wasn't checked systematically, but donors' levels deeper than 0.1 eV were 0.3 eV from measured ones on average, and anion vacancies' 0.5 eV; it binds localised holes less deeply than our study in r²SCAN, by up to 2 eV in the widest gaps."}, "notes": ["Charges from +1 to −1 were calculated, in a supercell of 48 atoms whose images lie 10.5 Å apart. There, at one mean-value k-point, away from Γ, VASP relaxed nine defect structures with PBEsol, and then, with r²SCAN, the best at each charge that the defect held. A relaxation stops, often at its first step in the second functional, once it is predicted to gain under 4 meV more in the first or 8 meV in the second, and that gain is counted. One that runs out of steps may have up to 50 meV left. The size correction (after Kumagai and Oba) uses a static permittivity of 8.2 to 8.3 by axis. Of two sites it is on the one that is lowest at a charge of −1, by 0.03 eV in PBEsol. Its other charges were started only there, and on another site its levels may differ.", "The remaining notes are on the crystal's structure and ground state.", "r²SCAN puts Cu's and Ag's filled d levels too high, so such a compound's gap is typically 0.6 to 1.1 eV too narrow, and can close."], "caution": "Some of these results are doubtful; see the notes after them.", "values": {"host_band_gap_eV": 2.71, "stable_charges": [0, -1], "further_charges_may_be_stable": true, "transition_levels": [{"charges": "0/-1", "above_valence_band_eV": null, "below_conduction_band_eV": null}]}, "structure": {"cell": {"a": 5.745, "c": 10.36}, "sites": [["Ag", "2a", 0, 0, 0], ["Ag", "2c", 0, 0.5, 0.25], ["Ga", "2b", 0, 0, 0.5], ["Al", "2d", 0, 0.5, 0.75], ["S", "8g", 0.2078, 0.2514, 0.6262]], "relaxed_in": "r²SCAN", "starting_structure": "a calculated one from the Open Quantum Materials Database"}, "ground_state": {"method": "r²SCAN", "program": "our DFT code", "energy_above_hull_meV_per_atom": 1, "magnetic_order": "none"}, "notes_on_the_results": {"notes": ["VASP then ran HSE06 on three of the defect's structures and on the perfect cell, with the atoms held. Those are the states that were stable in r²SCAN or might become so, and the hybrid hasn't tested any other charge. The valence-band top is the perfect cell's highest level, moved by r²SCAN's step from its k-point to the true top, and the gap of 2.7 eV is HSE06's by our DFT code.", "As the Fermi level rises through the gap, the defect's charge goes from 0 to −1. (0/−1) isn't settled: at a charge of 0, the study in r²SCAN, with self-interaction taken out, traps its hole, and the hybrid binds it less than that study does, and by under 0.6 eV if at all, on a structure from that study. Whatever that state's energy, the charges +1 and −1 cross 0.06 eV above the valence-band top and 2.65 eV below the conduction-band bottom, so the acceptor level is at least that deep. It isn't known whether the defect can turn positive.", "Counting from the valence-band top, the study from r²SCAN's energies, in the same gap, has (0/−1) at 0.32 eV. That study's energy at a charge of 0 isn't plain r²SCAN's, whose self-interaction tends to spread a carrier. The trapped hole's energy is taken from its orbital, as calculated in the same structure without that carrier.", "At a charge of −1, its 4 nearest S (at first 2.56 Å away) move about 0.1 Å inwards.", "With self-interaction taken out, the study in r²SCAN traps a hole 0.32 eV from the valence-band top, at a charge of 0. Methods can differ by half an eV or more on such a carrier, even on one structure.", "These further numbers aren't settled. A state at a charge of 0 isn't counted, since a carrier is bound less than in r²SCAN with its self-interaction taken out. If it is counted, then by HSE06's own states, at +1, 0 and −1, (0/−1) lies 0.16 eV above the valence-band top. The energy of so spread a hole depends on the cell. At its one k-point, the perfect crystal's highest filled level lies 0.09 eV below the valence-band top, and the hole gains up to 0.13 eV by exchange with itself.", "No starting structure put a second hole into the first one's distortion, so a state with two may lie lower than any here, which would deepen its level or add one.", "HSE06 often makes so wide a gap too narrow, by a few tenths of an eV or, in the widest, by over 2 eV, so levels may lie further from one edge or both than is given, and one just inside the true gap may be missed."]}, "run_times": {"this_property": ["Our DFT code, r²SCAN single point (8 atoms, 4×4×4 k-mesh): 5 s on 4 vCPUs (Intel Xeon 6975P-C).", "Our DFT code, HSE06 single point with band energies (8 atoms, 4×4×4 k-mesh, bands at 2 k-points): 46 s on 16 vCPUs (AMD EPYC).", "Our DFT code, r²SCAN single point with band energies (8 atoms, 5×5×5 k-mesh, bands at 4 k-points): 10 s on 4 vCPUs (AMD EPYC).", "Our DFT code, r²SCAN DFPT Γ-point phonons, permittivity and Born charges with their ground state (8 atoms, 5×5×5 k-mesh, further k-points of its own for the field's response): 37 s on 16 vCPUs (AMD EPYC).", "pydefect, finite-size charge corrections, 14 runs: 2 to 3 s each on 4 vCPUs, summing to 34 s.", "Its runs, timed or not, include those on the perfect crystal, and the semilocal search for the defect's structures."]}}